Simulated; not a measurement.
{"formula": "Zn3FeInO6", "space_group": "R3m", "property": "spontaneous polarisation and its reversal", "method": {"name": "r²SCAN+U (U = 2.5 eV on Fe), with a search for a non-polar structure from which the Berry phase could be followed, at 0 K", "program": "The DFT code, with our own scripts for that search", "known_error": "The search can miss a real ferroelectric, as in our tests it did NaNO₂, which reverses by turning its groups."}, "notes": ["The remaining notes are on the crystal's structure and ground state.", "In our tests on oxides, the gap in r²SCAN with a U missed measured ones by 0.5 eV on average, and was about as often too wide as too narrow.", "r²SCAN+U can choose the wrong magnetic order, or give one to a crystal that really has none."], "caution": "The crystal's structure or ground state is in some doubt; see the notes after the results.", "values": {"spontaneous_polarisation_μC_per_cm2": null, "switching_barrier_upper_bound_meV_per_atom": null, "polar_well_depth_upper_bound_meV_per_atom": null, "ideal_switching_field_upper_bound_MV_per_cm": null}, "structure": {"cell": {"a": 3.297, "c": 41.678}, "sites": [["Zn", "3a", 0, 0, 0], ["Zn", "3a", 0, 0, 0.1261], ["Zn", "3a", 0, 0, 0.521], ["Fe", "3a", 0, 0, 0.3964], ["In", "3a", 0, 0, 0.2605], ["O", "3a", 0, 0, 0.0633], ["O", "3a", 0, 0, 0.1734], ["O", "3a", 0, 0, 0.348], ["O", "3a", 0, 0, 0.4451], ["O", "3a", 0, 0, 0.568], ["O", "3a", 0, 0, 0.9532]], "relaxed_in": "r²SCAN+U (U = 2.5 eV on Fe)", "starting_structure": "a calculated one, made by putting other elements into a structure from the Materials Project or the Crystallography Open Database and relaxing it with the learned potential PET-OMat"}, "ground_state": {"method": "r²SCAN+U", "program": "dft", "energy_above_hull_meV_per_atom": 10, "magnetic_order": "antiferromagnetic"}, "notes_on_the_results": {"notes": ["No polarisation is given. It would be the change from a non-polar structure that lies halfway between the crystal and a copy with its whole polarisation reversed. No such structure was found in the crystal's own cell that the atoms could reach by moving directly, without colliding. A non-polar structure that leads to no such copy may still lie nearby. Each atom is taken straight to a nearby place of its kind in the reversed copy, so routes on which a group turns far, and most on which layers slide, aren't tried. Nor are those in which spins turn over, or electrons hop between atoms.", "The remaining notes are on the crystal's structure and ground state.", "A non-collinear magnetic order, of which none was calculated, is likely to be lower.", "In its magnetic order, a distortion shifts atoms by up to 0.02 Å, which is averaged out in the structure that is given."]}}